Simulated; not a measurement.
{"formula": "Ag4SF2", "space_group": "P2_1/m", "property": "relaxed structure and formation energy", "method": {"name": "r²SCAN", "program": "dft", "known_error": "On compounds other than oxides and halides in our tests, it missed measured formation enthalpies by 0.06 eV per atom and volumes by 1.6% on average. Its competing phases and elements may have used any of our builds. Put on one zero, their energies agreed within 0.13 meV per atom in nine of ten, but about one magnetic run in fifty ended in another state."}, "notes": ["DFT took every step of the relaxation. No distortion of lower symmetry was looked for, except any that an order of spins or orbitals brings, so the crystal may be unstable against one.", "The hull is built from a list of measured and predicted phases of these elements, in the same method. Most of those were relaxed by a learned potential and then loosely by DFT, which in a few left the potential's cell as it was.", "In our tests the cohesive energies of 22 transition metals missed by 0.4 eV per atom on average, and a compound carries its elements' errors in proportion.", "A label such as Ag1 counts that element's sites, in the structure's order.", "The formation energy is relative to fcc Ag, orthorhombic S₈ and F₂ molecules.", "Our list of phases has no other structure of this formula, so none was compared.", "r²SCAN puts Cu's and Ag's filled d levels too high, so such a compound's gap is typically 0.6 to 1.1 eV too narrow, and can close."], "caution": "Some of these results are doubtful; see the notes after them.", "values": {"formation_energy_eV_per_atom": -0.695, "energy_above_hull_meV_per_atom": 47, "cohesive_energy_eV_per_atom": 3.01, "band_gap_eV": 0.0, "states_at_fermi_level_per_eV_per_atom": 0.014, "unenhanced_sommerfeld_coefficient_mJ_per_K2_per_mol_of_atoms": 0.03, "density_g_per_cm3": 6.85, "volume_Å3_per_atom": 17.38, "magnetic_order": "none", "dimensions_of_bonding": 3, "is_polar": false, "nearest_neighbours_Å": {"Ag–F": 2.11, "Ag–S": 2.4}, "neighbours": {"Ag1": "2 F at 2.20 and 2.37 Å, 1 S at 2.42 Å and 3 Ag (1 at 2.79 and 2 at 3.00 Å)", "Ag2": "1 F at 2.11 Å, 1 S at 2.40 Å (F–Ag–S 161°) and 5 Ag (1 at 2.79, 2 at 3.00 and 2 at 3.05 Å)", "Ag3": "3 F (1 at 2.46, 1 at 2.52 and 1 at 2.53 Å), 2 S at 2.56 and 2.66 Å and 4 Ag at 2.89 to 3.08 Å", "S": "6 Ag at 2.40 to 2.66 Å", "F1": "5 Ag (1 at 2.20, 2 at 2.52 and 2 at 2.53 Å)", "F2": "4 Ag (1 at 2.11, 1 at 2.37 and 2 at 2.46 Å)"}, "lowest_mixture_of_other_formulas": [{"formula": "Ag3SF2", "space_group": "Immm", "share_of_atoms": 0.571, "formation_energy_eV_per_atom": -0.845, "structure_is_from": "Alexandria"}, {"formula": "Ag2F", "space_group": "P-3m1", "share_of_atoms": 0.286, "formation_energy_eV_per_atom": -0.847, "structure_is_from": "the Materials Project"}, {"formula": "Ag2S", "space_group": "Cmcm", "share_of_atoms": 0.143, "formation_energy_eV_per_atom": -0.125, "structure_is_from": "the Materials Project"}], "energy_above_that_mixture_meV_per_atom": 47, "lower_form_from_a_second_start": {"space_group": "Cmcm", "cell": {"a": 13.221, "b": 5.829, "c": 6.017}, "sites": [["Ag", "8e", 0.1372, 0, 0], ["Ag", "8g", 0.1087, 0.4659, 0.25], ["S", "4c", 0, 0.7997, 0.25], ["F", "8g", 0.2448, 0.25, 0.25]]}}, "structure": {"cell": {"a": 6.308, "b": 5.914, "c": 7.143, "beta": 114.11}, "sites": [["Ag", "2e", 0.2026, 0.25, 0.0752], ["Ag", "2e", 0.7208, 0.25, 0.8645], ["Ag", "4f", 0.2668, 0.0058, 0.612], ["S", "2e", 0.9908, 0.25, 0.7068], ["F", "2e", 0.4215, 0.25, 0.4073], ["F", "2e", 0.5845, 0.25, 0.0901]], "relaxed_in": "r²SCAN", "before_relaxation": {"source": "a calculated one from the Alexandria database", "space_group": "P2_1/m", "cell": {"a": 6.317, "b": 6.171, "c": 7.306, "beta": 114.59}, "sites": [["Ag", "2e", 0.2185, 0.25, 0.0593], ["Ag", "2e", 0.7319, 0.25, 0.8631], ["Ag", "4f", 0.266, 0.009, 0.606], ["S", "2e", 0.9932, 0.25, 0.6973], ["F", "2e", 0.4157, 0.25, 0.3939], ["F", "2e", 0.6128, 0.25, 0.099]]}}, "notes_on_the_results": {"notes": ["The states at the Fermi level are averaged over about 0.1 eV. The mesh of k-points doesn't resolve so few, so they and the Sommerfeld coefficient are only rough.", "Through its 1 S and 2 F, Ag1 shares edges with 2 Ag, and corners with 8 Ag (Ag–S/F–Ag 71 to 144°). Through its 1 S and 1 F, Ag2 shares corners with 8 Ag (Ag–S/F–Ag 71 to 145°). Through its 2 S and 3 F, Ag3 shares a face with 1 Ag, edges with 4 Ag, and corners with 10 Ag (Ag–S/F–Ag 96 to 150°).", "Started from a learned potential's guess instead, DFT relaxes the crystal into another form, with space group Cmcm and 16.56 Å³ per atom, which is 6 meV per atom lower, and which the energy above the hull doesn't count.", "Neighbours in that form: Ag1 has 4 F (2 at 2.53 and 2 at 2.61 Å), 2 S at 2.63 Å and 4 Ag (2 at 3.01 and 2 at 3.13 Å). Ag2 has 2 F at 2.20 and 2.55 Å, 1 S at 2.42 Å and 5 Ag (1 at 2.87, 2 at 3.03 and 2 at 3.13 Å). S has 6 Ag (2 at 2.42 and 4 at 2.63 Å). F has 6 Ag (1 at 2.20 and 5 at 2.53 to 2.61 Å).", "The other values and the later notes are of the crystal, and not of that form.", "No lower state came from starting with parallel spins.", "Any gap is under 0.05 eV, as the valence and conduction bands touch or nearly do."]}, "run_times": {"relaxation_and_ground_state": ["The learned potential PET-MAD, first guess at the structure, which DFT may not use (14 atoms): 24 s on 4 vCPUs (AMD EPYC).", "r²SCAN single point, 4 runs (14 atoms): from 15 s (150 k-points, light settings) to 22 s (48 k-points, spin-polarised) on 4 vCPUs (AMD EPYC), summing to 75 s.", "r²SCAN single point, 5 runs (14 atoms): from 9 s (150 k-points, spin-polarised, light settings) to 16 s (392 k-points) on 16 vCPUs (AMD EPYC), summing to 60 s.", "r²SCAN relaxation, 5 runs (14 atoms): from 11 s (60 k-points, 6 steps) to 21 s (80 k-points, 10 steps) on 16 vCPUs (AMD EPYC), summing to 82 s.", "r²SCAN single point with band energies, 3 runs (14 atoms, 192 k-points): from 9 s (bands at 15 k-points) to 26 s (bands at 273 k-points) on 16 vCPUs (AMD EPYC), summing to 45 s.", "Together these used 56 vCPU-minutes."]}}